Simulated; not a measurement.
{"formula": "WSi2", "space_group": "P6_222", "property": "Seebeck coefficient against doping and temperature", "of": {"carriers": "electrons"}, "method": {"name": "Boltzmann equation at a constant relaxation time, on r²SCAN's bands with spin–orbit coupling", "program": "The DFT code and BoltzTraP2 26.3.1", "known_error": "In our tests on six undoped semimetals at 300 K, it had the wrong sign in four, and missed the measured coefficients by 9 to 177 μV/K. In later tests with the DFT code on ScAs and WSi₂, whose bands overlap by over 1 eV, it had the right signs, and missed their small coefficients by up to 7 μV/K. In our tests on 18 doped crystals with gaps under 1 eV in r²SCAN, it missed 76 measured coefficients by 24 μV/K in the median, and nine in ten by under 100."}, "notes": ["BoltzTraP2 interpolated the bands from 190 k-points that symmetry leaves distinct, and misses further points near the edges by about 2 meV.", "In an intermetallic compound of a transition metal, HSE06 can make the gap far too wide.", "The undoped values hang on the gap, and the coefficient above all on the assumption that electrons and holes have the same relaxation time.", "Each mass is that of one parabolic band with as many electrons and the same conductivity or Seebeck coefficient. Those are of the electrons alone, and count the undoped crystal's own among them.", "The values without an axis are for grains of all orientations side by side.", "While one sign of carrier conducts, the coefficient depends on how the relaxation time changes with energy, and not on its length. The second set of values has scattering in proportion to the density of states, which in doped crystals missed measurements by more, nearly always falling short, and sometimes had the wrong sign.", "Doping only moves the Fermi level in the static crystal's bands, which is crude at 10²¹ per cm³. Phonon drag and polarons are left out, and whether the crystal can be so doped or so heated isn't calculated.", "The remaining notes are on the crystal's structure and ground state.", "A real form can lie above another if it is made at high pressure or temperature. DFT can also misrank two forms, as r²SCAN puts rutile above anatase, and hcp Co above bcc.", "In an intermetallic compound, boride, carbide or silicide of a transition metal, the gap in r²SCAN can be too wide as well as too narrow."], "caution": "Some of these results are doubtful; see the notes after them.", "values": {"net_doping_per_cm3": [1e+18, 1e+19, 1e+20, 1e+21], "seebeck_coefficient_microvolt_per_K": {"300 K": [-66, -220, -109, -67], "600 K": [-15, -58, -189, -117], "900 K": [5, -8, -118, -150]}, "seebeck_coefficient_with_scattering_by_density_of_states_microvolt_per_K": {"300 K": [-102, -186, -54, 17], "600 K": [-19, -43, -89, 4], "900 K": [22, 16, -31, -21]}, "seebeck_coefficient_by_axis_microvolt_per_K": {"a": {"300 K": [-80, -226, -111, -68], "600 K": [-41, -83, -197, -120], "900 K": [-38, -51, -149, -156]}, "c": {"300 K": [-43, -210, -104, -66], "600 K": [26, -17, -172, -110], "900 K": [72, 59, -60, -136]}}, "conductivity_over_relaxation_time_1e18_per_ohm_m_s": {"300 K": [0.39, 0.78, 6.4, 44], "600 K": [2.7, 2.8, 5.9, 39], "900 K": [7.1, 7.1, 8.1, 34]}, "conductivity_over_relaxation_time_by_axis_1e18_per_ohm_m_s": {"a": {"300 K": [0.36, 0.74, 6.3, 46], "600 K": [2.5, 2.6, 5.9, 40], "900 K": [6.5, 6.5, 7.8, 35]}, "c": {"300 K": [0.45, 0.86, 6.8, 40], "600 K": [3.1, 3.1, 6.1, 36], "900 K": [8.4, 8.3, 8.6, 31]}}, "undoped_seebeck_coefficient_microvolt_per_K": {"300 K": -17, "600 K": -11, "900 K": 6}, "undoped_seebeck_coefficient_with_scattering_by_density_of_states_microvolt_per_K": {"300 K": -65, "600 K": -16, "900 K": 22}, "undoped_seebeck_coefficient_by_axis_microvolt_per_K": {"a": {"300 K": -32, "600 K": -36, "900 K": -37}, "c": {"300 K": 5, "600 K": 31, "900 K": 73}}, "undoped_conductivity_over_relaxation_time_1e18_per_ohm_m_s": {"300 K": 0.39, "600 K": 2.7, "900 K": 7.1}, "undoped_conductivity_over_relaxation_time_by_axis_1e18_per_ohm_m_s": {"a": {"300 K": 0.36, "600 K": 2.5, "900 K": 6.5}, "c": {"300 K": 0.45, "600 K": 3.1, "900 K": 8.4}}, "undoped_carriers_of_each_sign_per_cm3": {"300 K": 3e+18, "600 K": 2.4e+19, "900 K": 7.5e+19}, "fermi_level_above_the_conduction_band_bottom_eV": {"300 K": [-0.04, -0.01, 0.08, 0.26], "600 K": [-0.05, -0.04, 0.04, 0.23], "900 K": [-0.06, -0.05, -0.01, 0.19]}, "conductivity_mass_in_electron_masses": {"300 K": [0.41, 0.41, 0.44, 0.64], "600 K": [0.49, 0.49, 0.52, 0.72], "900 K": [0.64, 0.64, 0.66, 0.84]}, "seebeck_mass_in_electron_masses": {"300 K": [0.81, 0.8, 0.86, 2.3], "600 K": [1.1, 1.1, 1.2, 2.2], "900 K": [1.6, 1.6, 1.6, 2.1]}, "highest_power_factor_over_relaxation_time_1e10_W_per_m_K2_s": {"300 K": 20, "600 K": 53, "900 K": 77}, "doping_at_that_power_factor_per_cm3": {"300 K": 1e+21, "600 K": 1e+21, "900 K": 1e+21}, "seebeck_coefficient_at_that_power_factor_microvolt_per_K": {"300 K": -67, "600 K": -117, "900 K": -150}, "with_a_coefficient_of_at_least_100_microvolt_per_K": {"highest_power_factor_over_relaxation_time_1e10_W_per_m_K2_s": {"300 K": 7.7}, "doping_at_that_power_factor_per_cm3": {"300 K": 1e+20}, "seebeck_coefficient_at_that_power_factor_microvolt_per_K": {"300 K": -100}}, "gap_of_these_bands_eV": 0.1}, "structure": {"cell": {"a": 4.58, "c": 6.609}, "sites": [["W", "3c", 0.5, 0, 0], ["Si", "6i", 0.1636, 0.3272, 0]], "relaxed_in": "r²SCAN", "starting_structure": "a calculated one from the Materials Project"}, "ground_state": {"method": "r²SCAN", "program": "dft", "energy_above_hull_meV_per_atom": 72, "magnetic_order": "none"}, "notes_on_the_results": {"notes": ["The undoped crystal's own electrons and holes change the coefficient by 10 μV/K or more up to 10¹⁹ per cm³ at 300 K, up to 10²⁰ at 600 K and up to 10²⁰ at 900 K, and the second set's often at heavier doping and lower temperature too. Those values, of which some even have their sign reversed, hang on the gap, and on giving electrons and holes the same relaxation time. HSE06 gives these bands a gap of 0.41 eV.", "The bands have a gap of 0.10 eV, against a gap of 0.12 eV without spin–orbit coupling. A narrow gap or an overlap can change much with the method, and these results with it.", "Within 0.3 eV of their bottom, the conduction bands have minima at M (3 valleys), at a point near k = (0.21, 0.21, 0) (6 valleys, with one spin, 0.16 eV higher), at a point near k = (0.22, 0.21, 0) (6 valleys, with one spin, 0.19 eV higher) and at a point near k = (0.28, 0, 0.32) (12 valleys, with one spin, 0.27 eV higher). Here k is in the reciprocal axes of the conventional cell. Valleys with a barrier of under 15 meV between them count as one. Where the coupling parts the spins, a valley that is named for a point may lie beside it.", "The highest power factor is sought among the dopings of 10¹⁷ to 10²¹ per cm³ that give the coefficient the carriers' own sign, and leave the Fermi level within 0.5 eV of the gap. At 300, 600 and 900 K it is still rising at one of those limits. At 300 K its coefficient is under 100 μV/K in size, so the carriers' own conduction of heat would leave a poor thermoelectric.", "The remaining notes are on the crystal's structure and ground state.", "The crystal lies 72 meV per atom above another structure of this formula, a measured one (COD 1532195) in space group I4/mmm."]}, "run_times": {"this_property": ["r²SCAN+SOC single point with band energies, 3 runs (9 atoms, 245 k-points): from 11 s (bands at 40 k-points) to 23 s (bands at 149 k-points) on 16 vCPUs (AMD EPYC), summing to 45 s.", "BoltzTraP2, band interpolation and Boltzmann transport (9 atoms, 12 bands, 190 irreducible k-points): 8 s on 4 vCPUs (AMD EPYC).", "BoltzTraP2, band interpolation and search for valleys (9 atoms, 12 bands, 190 irreducible k-points): 4 s on 4 vCPUs (AMD EPYC).", "Together these used 13 vCPU-minutes."]}}